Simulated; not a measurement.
{"material": "amorphous Hf₄₀Zr₃₆Al₂₄ oxide", "family": "amorphous high-κ oxides", "design": {"base": "Al", "second": "Zr", "second_percent": 36, "third": "Hf", "third_percent": 40, "fourth": null, "fourth_percent": 0, "nitrogen": 0}, "nominal_atomic_percent": {"Al": 8.33, "Hf": 13.89, "O": 65.28, "Zr": 12.5}, "method": "One cell of this glass, which learned potentials quenched from the melt and DFT then relaxed. One cell's values scatter about the glass's. Springs kept the hot anions from pairing. So fast a quench leaves more disorder than a real glass has, and the composition may really crystallise or unmix. VASP then calculated the cells in r²SCAN+rVV10 at one k-point, without spin. A cell counts as relaxed if no force is over 0.15 eV/Å. A learned potential proposes how the ions follow a strain or a field, and directions in which it slides are pinned. That can leave one cell's modulus a fifth too high. The moduli are Voigt's averages, an upper bound. Neighbours are counted within 1.32 times the cation's usual distance to its three nearest anions, and their means are over the cations. The mean bond length averages each kind of bond's median. The formation energy is from the elements' crystals and molecules, whose runs had their own cutoff and k-meshes, with no correction. The electrons' responses are plain r²SCAN's. The spectrum is of independent electrons on a finer mesh, with the empty bands raised by HSE06's shift. Tauc's line is fitted where α is 30,000 to 200,000 per cm, and no gap is given where it ends well below the cells' lowest transitions. The index is at 633 nm, from ε∞ in a finite field, with that spectrum's dispersion.", "check_against_measurements": {"summary": "Against measurements on dense films and bulk glasses of oxides and oxynitrides, this method's mean error, and its root-mean-square error in a change, were: density 1% low and 5% (45 cases); Young's modulus 18% low and 21% (29 cases); index 1% high and 3% (34 cases); dielectric constant κ 3% low and 37% (76 cases); Tauc gap 13% low and 23% (31 cases, and 1 with no value). Over amorphous materials of all sorts, they were 1% high and 2% for 50 bond lengths, and 1% high and 13% for 53 coordination numbers. No formation energy or thermal conductivity was compared.", "properties": {"density": {"bar": "met", "least_change_taken_as_resolved": "12%"}, "Young's modulus": {"bar": "missed, with an error in a change of 21% (23% among films), against a bar of 11% and 64% for predicting no change", "least_change_taken_as_resolved": "26%"}, "refractive index": {"bar": "missed, with an error in a change of 4.1% among films, against a bar of 3.5% and 19% for predicting no change", "least_change_taken_as_resolved": "7%"}, "dielectric constant κ": {"bar": "missed, with an error in a change of 37% (45% among films), against a bar of 15% and 90% for predicting no change", "least_change_taken_as_resolved": "57%"}, "Tauc gap": {"bar": "missed, with an error in a change of 23%, against a bar of 9% and 39% for predicting no change", "least_change_taken_as_resolved": "26%"}, "mean bond length": {"bar": "missed, with an error in a change of 2.7% among films, against a bar of 2% and 22% for predicting no change", "least_change_taken_as_resolved": "4%"}, "mean coordination number": {"bar": "missed, with an error in a change of 13% (15% among films), against a bar of 10% and 69% for predicting no change", "least_change_taken_as_resolved": "17%"}}}, "known_limit": "In the comparison with measurements, five of nine films with much La or Zr had a calculated κ of 1.6 to 1.8 times the measured one, though two of LaLuO₃ had a third too little. So a rise in κ that comes from adding either may not be real.", "atoms_in_the_cell": {"Al": 8, "Hf": 14, "O": 64, "Zr": 12}, "density_g_per_cm3": 6.993, "youngs_modulus_gpa": 147.62, "mean_coordination": 6.088, "mean_bond_length_angstrom": 2.081, "formation_energy_ev_per_atom": -3.592, "static_dielectric_constant": 20.119, "refractive_index": 2.081, "tauc_gap_ev": 5.297, "bulk_modulus_gpa": 137.927, "shear_modulus_gpa": 55.848, "electronic_dielectric_constant": 4.205, "hse06_gap_between_levels_at_gamma_ev": 5.072, "failures": [], "structure_from_the_learned_potential": {"cubic_cell_side_angstrom": 10.49, "positions_angstrom": {"Al": [[4.213, 9.283, 8.552], [9.59, 7.002, 8.482], [1.443, 5.523, 10.007], [3.227, 4.025, 7.868], [10.233, 0.187, 5.158], [4.691, 0.955, 3.264], [4.791, 0.861, 6.288], [4.253, 9.505, 1.19]], "Hf": [[9.661, 0.942, 10.396], [8.627, 4.626, 5.544], [8.202, 6.5, 2.617], [3.358, 3.226, 1.643], [2.659, 6.6, 6.857], [10.153, 7.594, 5.667], [3.308, 6.662, 2.49], [8.615, 4.356, 10.301], [8.497, 2.483, 2.854], [6.577, 7.897, 0.11], [6.436, 2.951, 7.535], [7.63, 9.733, 7.556], [1.299, 0.957, 2.176], [6.442, 1.183, 0.263]], "O": [[6.986, 8.072, 3.398], [2.301, 1.639, 0.598], [5.413, 6.578, 9.471], [5.929, 8.995, 8.733], [9.258, 0.564, 6.692], [1.58, 4.201, 0.694], [1.783, 7.342, 5.198], [9.417, 8.638, 7.417], [7.902, 7.395, 9.103], [5.57, 1.773, 9.043], [7.071, 6.037, 0.928], [2.274, 2.584, 8.11], [8.519, 8.333, 1.473], [10.249, 2.25, 1.553], [1.916, 5.193, 3.374], [4.944, 4.305, 8.2], [1.854, 8.211, 2.662], [0.978, 9.514, 6.064], [6.896, 8.108, 6.363], [10.131, 5.575, 9.609], [9.32, 9.07, 4.546], [4.289, 5.028, 1.493], [4.691, 6.848, 6.635], [0.686, 7.029, 7.446], [9.134, 0.931, 3.873], [8.367, 3.029, 6.935], [1.972, 6.793, 0.621], [9.477, 6.202, 4.401], [3.828, 0.277, 7.648], [7.321, 3.22, 4.27], [7.235, 4.637, 8.911], [3.358, 10.381, 2.488], [0.209, 10.133, 1.089], [6.937, 3.192, 0.54], [8.024, 0.261, 9.393], [4.436, 2.762, 3.455], [0.862, 1.756, 5.734], [4.149, 8.129, 3.889], [6.593, 4.775, 6.334], [4.813, 1.588, 1.35], [4.003, 0.27, 4.865], [10.151, 6.367, 1.919], [6.991, 5.662, 4.083], [6.489, 0.692, 6.774], [3.892, 3.381, 10.161], [0.49, 0.59, 8.841], [8.785, 4.384, 1.89], [0.071, 8.208, 9.642], [6.047, 9.753, 0.93], [2.862, 4.569, 6.183], [1.841, 2.706, 3.064], [4.572, 7.77, 1.261], [3.602, 9.952, 10.088], [8.132, 0.912, 1.448], [6.368, 0.444, 3.452], [4.477, 5.708, 4.042], [9.499, 2.764, 9.453], [8.752, 6.172, 6.952], [2.473, 5.431, 8.608], [0.077, 4.135, 6.427], [9.975, 3.587, 4.016], [1.045, 0.004, 3.856], [4.976, 2.64, 6.141], [2.838, 8.339, 7.997]], "Zr": [[1.429, 3.558, 5.054], [0.921, 9.221, 8.074], [0.415, 4.457, 2.292], [0.419, 8.034, 1.154], [6.528, 6.451, 7.701], [5.491, 4.068, 4.589], [3.393, 1.526, 9.397], [5.462, 4.711, 10.27], [7.944, 9.832, 3.017], [5.721, 7.269, 4.76], [10.209, 2.217, 7.403], [2.498, 9.235, 4.399]]}}, "structure_relaxed_by_dft": {"cubic_cell_side_angstrom": 10.47, "positions_angstrom": {"Al": [[4.208, 9.254, 8.546], [9.58, 6.994, 8.458], [1.44, 5.512, 9.99], [3.229, 4.013, 7.852], [10.218, 0.188, 5.155], [4.681, 0.962, 3.253], [4.775, 0.867, 6.285], [4.239, 9.475, 1.197]], "Hf": [[9.641, 0.961, 10.381], [8.615, 4.607, 5.526], [8.187, 6.477, 2.612], [3.336, 3.219, 1.631], [2.66, 6.58, 6.839], [10.135, 7.569, 5.653], [3.3, 6.643, 2.495], [8.581, 4.386, 10.291], [8.457, 2.469, 2.861], [6.571, 7.889, 0.11], [6.437, 2.94, 7.524], [7.637, 9.727, 7.529], [1.282, 0.947, 2.184], [6.418, 1.183, 0.248]], "O": [[6.979, 8.049, 3.376], [2.283, 1.625, 0.602], [5.407, 6.568, 9.451], [5.927, 8.991, 8.737], [9.247, 0.559, 6.694], [1.556, 4.186, 0.691], [1.794, 7.319, 5.177], [9.414, 8.621, 7.411], [7.895, 7.375, 9.079], [5.531, 1.777, 9.017], [7.089, 6.003, 0.896], [2.245, 2.585, 8.07], [8.5, 8.314, 1.457], [10.219, 2.249, 1.567], [1.914, 5.177, 3.364], [4.941, 4.313, 8.175], [1.85, 8.197, 2.659], [0.976, 9.483, 6.05], [6.898, 8.113, 6.35], [10.115, 5.574, 9.582], [9.298, 9.048, 4.543], [4.265, 5.017, 1.479], [4.697, 6.837, 6.617], [0.692, 7.008, 7.422], [9.126, 0.924, 3.866], [8.371, 3.024, 6.924], [1.979, 6.785, 0.611], [9.472, 6.174, 4.369], [3.808, 0.259, 7.633], [7.296, 3.206, 4.283], [7.219, 4.618, 8.879], [3.348, 10.365, 2.485], [0.189, 10.113, 1.098], [6.916, 3.188, 0.523], [8.0, 0.278, 9.373], [4.404, 2.761, 3.458], [0.852, 1.744, 5.713], [4.153, 8.125, 3.879], [6.59, 4.747, 6.323], [4.798, 1.601, 1.354], [3.997, 0.275, 4.857], [10.127, 6.341, 1.89], [6.983, 5.647, 4.082], [6.473, 0.706, 6.765], [3.853, 3.374, 10.116], [0.517, 0.602, 8.841], [8.746, 4.365, 1.909], [0.082, 8.199, 9.618], [6.03, 9.738, 0.943], [2.886, 4.56, 6.161], [1.828, 2.696, 3.059], [4.576, 7.746, 1.263], [3.587, 9.923, 10.078], [8.107, 0.921, 1.434], [6.366, 0.465, 3.442], [4.477, 5.703, 4.018], [9.469, 2.779, 9.449], [8.742, 6.163, 6.925], [2.463, 5.414, 8.587], [0.106, 4.14, 6.422], [9.948, 3.561, 4.022], [1.039, 10.461, 3.857], [4.945, 2.642, 6.151], [2.842, 8.307, 7.983]], "Zr": [[1.446, 3.546, 5.042], [0.938, 9.215, 8.061], [0.391, 4.43, 2.301], [0.42, 8.022, 1.151], [6.522, 6.42, 7.686], [5.465, 4.058, 4.598], [3.344, 1.513, 9.372], [5.438, 4.697, 10.243], [7.933, 9.81, 3.001], [5.722, 7.265, 4.752], [10.213, 2.231, 7.4], [2.498, 9.217, 4.4]]}}, "run_times": ["melt and quench on the learned potential PET-MAD-S 1.6 (with VASP's single points, to correct its pressure), 6 runs (98 to 103 atoms): 7,278 to 8,952 s each on 4 vCPUs (AMD EPYC).", "r²SCAN+rVV10 relaxation in VASP, 6 runs (98 to 103 atoms): 298 to 648 s each on 16 vCPUs (AMD EPYC, Intel Xeon).", "r²SCAN response to a field in VASP, 4 runs (98 to 101 atoms): 1,579 to 8,934 s each on 16 vCPUs (AMD EPYC).", "r²SCAN+rVV10 force constants in VASP, 4 runs (98 to 101 atoms): 487 to 763 s each on 16 vCPUs (AMD EPYC).", "r²SCAN+rVV10 elastic constants in VASP, 5 runs (98 to 103 atoms): 672 to 2,338 s each on 16 vCPUs (AMD EPYC, Intel Xeon).", "HSE06 levels in VASP, 4 runs (98 to 101 atoms): 197 to 285 s each on 16 vCPUs (AMD EPYC).", "r²SCAN optical spectrum in VASP, 4 runs (98 to 101 atoms): 592 to 653 s each on 16 vCPUs (AMD EPYC, Intel Xeon).", "r²SCAN+rVV10 elastic constants in VASP, with no result: 1,255 s on 16 vCPUs (AMD EPYC)."]}